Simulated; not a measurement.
{"material": "amorphous B₅₈Si₄₂ oxynitride with 7% N", "family": "silicate glasses and oxynitrides", "design": {"base": "Si", "second": "B", "second_percent": 58, "third": null, "third_percent": 0, "fourth": null, "fourth_percent": 0, "nitrogen": 7}, "nominal_atomic_percent": {"B": 21.87, "N": 4.36, "O": 57.93, "Si": 15.84}, "method": "One cell of this glass, which learned potentials quenched from the melt and DFT then relaxed. One cell's values scatter about the glass's. Springs kept the hot anions from pairing. So fast a quench leaves more disorder than a real glass has, and the composition may really crystallise or unmix. VASP then calculated the cells in r²SCAN+rVV10 at one k-point, without spin. A cell counts as relaxed if no force is over 0.15 eV/Å. A learned potential proposes how the ions follow a strain or a field, and directions in which it slides are pinned. That can leave one cell's modulus a fifth too high. The moduli are Voigt's averages, an upper bound. Neighbours are counted within 1.32 times the cation's usual distance to its three nearest anions, and their means are over the cations. The mean bond length averages each kind of bond's median. The formation energy is from the elements' crystals and molecules, whose runs had their own cutoff and k-meshes, with no correction. The electrons' responses are plain r²SCAN's. The spectrum is of independent electrons on a finer mesh, with the empty bands raised by HSE06's shift. Tauc's line is fitted where α is 30,000 to 200,000 per cm, and no gap is given where it ends well below the cells' lowest transitions. The index is at 633 nm, from ε∞ in a finite field, with that spectrum's dispersion.", "check_against_measurements": {"summary": "Against measurements on dense films and bulk glasses of oxides and oxynitrides, this method's mean error, and its root-mean-square error in a change, were: density 1% low and 5% (45 cases); Young's modulus 18% low and 21% (29 cases); index 1% high and 3% (34 cases); dielectric constant κ 3% low and 37% (76 cases); Tauc gap 13% low and 23% (31 cases, and 1 with no value). Over amorphous materials of all sorts, they were 1% high and 2% for 50 bond lengths, and 1% high and 13% for 53 coordination numbers. No formation energy or thermal conductivity was compared.", "properties": {"density": {"bar": "met", "least_change_taken_as_resolved": "12%"}, "Young's modulus": {"bar": "missed, with an error in a change of 21% (23% among films), against a bar of 11% and 64% for predicting no change", "least_change_taken_as_resolved": "26%"}, "refractive index": {"bar": "missed, with an error in a change of 4.1% among films, against a bar of 3.5% and 19% for predicting no change", "least_change_taken_as_resolved": "7%"}, "dielectric constant κ": {"bar": "missed, with an error in a change of 37% (45% among films), against a bar of 15% and 90% for predicting no change", "least_change_taken_as_resolved": "57%"}, "Tauc gap": {"bar": "missed, with an error in a change of 23%, against a bar of 9% and 39% for predicting no change", "least_change_taken_as_resolved": "26%"}, "mean bond length": {"bar": "missed, with an error in a change of 2.7% among films, against a bar of 2% and 22% for predicting no change", "least_change_taken_as_resolved": "4%"}, "mean coordination number": {"bar": "missed, with an error in a change of 13% (15% among films), against a bar of 10% and 69% for predicting no change", "least_change_taken_as_resolved": "17%"}}}, "atoms_in_the_cell": {"B": 22, "N": 4, "O": 59, "Si": 16}, "density_g_per_cm3": 1.933, "youngs_modulus_gpa": 30.494, "mean_coordination": 3.421, "mean_bond_length_angstrom": 1.504, "formation_energy_ev_per_atom": -2.588, "static_dielectric_constant": 3.481, "refractive_index": 1.459, "tauc_gap_ev": 6.554, "bulk_modulus_gpa": 16.563, "shear_modulus_gpa": 12.779, "electronic_dielectric_constant": 2.106, "hse06_gap_between_levels_at_gamma_ev": 6.225, "failures": [], "structure_from_the_learned_potential": {"cubic_cell_side_angstrom": 11.271, "positions_angstrom": {"B": [[3.532, 5.754, 7.847], [8.035, 10.133, 9.4], [1.458, 0.116, 0.483], [5.238, 5.32, 4.462], [1.469, 4.784, 10.974], [3.915, 7.566, 8.073], [6.777, 9.391, 4.395], [3.273, 3.883, 9.287], [5.034, 2.585, 10.717], [8.02, 8.147, 8.083], [7.163, 8.108, 2.308], [2.665, 0.682, 7.519], [6.082, 4.555, 11.141], [7.965, 0.579, 10.924], [9.173, 5.02, 5.513], [1.646, 4.215, 8.383], [2.686, 7.629, 2.039], [9.633, 6.313, 7.628], [7.855, 2.764, 2.962], [6.815, 5.395, 6.196], [5.751, 2.976, 4.047], [2.338, 3.262, 4.199]], "N": [[4.681, 6.397, 8.508], [3.039, 4.428, 7.918], [1.939, 4.113, 9.811], [7.971, 9.604, 8.079]], "O": [[5.783, 1.745, 4.652], [1.342, 3.193, 5.143], [6.586, 3.277, 2.989], [2.548, 8.964, 2.266], [3.304, 0.104, 8.58], [3.099, 2.143, 3.993], [10.696, 10.666, 9.683], [8.837, 3.499, 2.352], [5.641, 10.838, 7.568], [2.228, 0.274, 1.588], [3.21, 0.588, 6.265], [10.497, 9.35, 0.634], [0.394, 5.639, 10.944], [9.959, 4.624, 4.5], [6.973, 5.256, 7.535], [8.313, 8.657, 1.831], [4.662, 10.525, 1.467], [10.535, 1.918, 9.088], [4.988, 6.027, 3.343], [6.648, 5.277, 10.145], [2.156, 4.632, 0.868], [1.718, 6.745, 2.455], [1.1, 0.592, 4.756], [6.77, 8.293, 3.599], [1.497, 1.33, 7.8], [8.157, 1.615, 3.66], [6.929, 0.371, 0.528], [7.617, 0.389, 6.056], [2.465, 4.382, 3.433], [0.552, 3.785, 7.748], [9.198, 1.057, 11.271], [0.55, 1.072, 0.086], [7.808, 0.201, 9.595], [6.776, 10.639, 3.829], [10.653, 1.918, 6.347], [6.76, 9.214, 5.752], [8.977, 7.494, 7.375], [6.444, 7.297, 1.493], [7.812, 4.975, 5.346], [10.752, 2.307, 3.615], [4.368, 3.276, 9.727], [10.21, 6.054, 8.83], [4.036, 8.877, 8.281], [2.87, 6.914, 7.403], [0.29, 8.085, 9.876], [5.002, 3.971, 4.572], [1.574, 10.182, 11.065], [3.796, 7.182, 1.367], [7.091, 7.494, 8.831], [6.178, 3.169, 11.159], [9.467, 7.089, 11.17], [3.422, 10.842, 3.814], [8.267, 9.342, 10.508], [0.031, 4.627, 2.347], [5.319, 5.092, 0.855], [9.805, 5.417, 6.642], [5.181, 10.334, 10.155], [4.592, 1.381, 11.137], [5.693, 5.926, 5.612]], "Si": [[1.574, 5.122, 2.306], [5.364, 11.262, 0.206], [10.722, 6.704, 10.205], [10.543, 0.893, 10.339], [0.139, 2.21, 7.759], [4.56, 10.354, 8.655], [10.214, 3.771, 3.162], [5.133, 6.387, 1.781], [6.312, 6.076, 8.785], [7.094, 0.783, 4.561], [0.172, 9.528, 10.587], [3.235, 10.434, 2.253], [7.03, 10.378, 6.88], [0.263, 1.966, 4.975], [2.732, 0.715, 4.718], [9.077, 8.585, 0.417]]}}, "structure_relaxed_by_dft": {"cubic_cell_side_angstrom": 11.316, "positions_angstrom": {"B": [[3.508, 5.818, 7.943], [8.079, 10.167, 9.4], [1.486, 0.044, 0.409], [5.255, 5.338, 4.519], [1.338, 4.771, 11.066], [3.933, 7.634, 8.095], [6.83, 9.455, 4.408], [3.18, 3.978, 9.445], [5.037, 2.651, 10.782], [8.048, 8.159, 8.093], [7.173, 8.166, 2.314], [2.749, 0.726, 7.481], [6.114, 4.589, 11.232], [8.031, 0.592, 10.895], [9.101, 4.888, 5.632], [1.586, 4.264, 8.457], [2.738, 7.659, 2.048], [9.586, 6.247, 7.714], [7.912, 2.791, 2.983], [6.76, 5.328, 6.315], [5.798, 2.985, 4.068], [2.404, 3.313, 4.185]], "N": [[4.664, 6.468, 8.59], [2.995, 4.514, 8.066], [1.803, 4.124, 9.896], [8.04, 9.62, 8.085]], "O": [[5.852, 1.76, 4.689], [1.403, 3.21, 5.126], [6.632, 3.281, 3.003], [2.665, 9.003, 2.263], [3.375, 0.133, 8.544], [3.179, 2.2, 3.966], [10.743, 10.65, 9.671], [8.895, 3.531, 2.371], [5.732, 10.904, 7.572], [2.282, 0.226, 1.494], [3.291, 0.622, 6.222], [10.504, 9.378, 0.602], [0.261, 5.629, 11.071], [9.898, 4.511, 4.619], [6.909, 5.229, 7.659], [8.294, 8.747, 1.807], [4.737, 10.591, 1.408], [10.644, 1.863, 9.043], [5.038, 6.077, 3.414], [6.624, 5.388, 10.263], [2.049, 4.632, 0.908], [1.735, 6.813, 2.458], [1.193, 0.621, 4.687], [6.799, 8.361, 3.608], [1.602, 1.41, 7.759], [8.227, 1.655, 3.704], [6.987, 0.406, 0.45], [7.71, 0.396, 6.077], [2.509, 4.451, 3.439], [0.545, 3.81, 7.748], [9.279, 1.052, 11.229], [0.593, 1.007, 11.309], [7.871, 0.196, 9.57], [6.836, 10.709, 3.848], [10.776, 1.901, 6.314], [6.834, 9.268, 5.764], [8.995, 7.454, 7.42], [6.459, 7.32, 1.527], [7.737, 4.832, 5.473], [10.856, 2.331, 3.589], [4.275, 3.442, 9.961], [10.14, 6.004, 8.933], [4.101, 8.95, 8.232], [2.87, 6.978, 7.447], [0.216, 8.039, 9.921], [5.042, 3.981, 4.587], [1.56, 10.126, 11.073], [3.828, 7.146, 1.39], [7.092, 7.54, 8.842], [6.223, 3.203, 11.168], [9.415, 7.125, 11.238], [3.514, 10.943, 3.748], [8.271, 9.392, 10.528], [0.004, 4.754, 2.507], [5.387, 5.061, 0.961], [9.703, 5.297, 6.771], [5.224, 10.398, 10.142], [4.635, 1.405, 11.119], [5.674, 5.909, 5.707]], "Si": [[1.559, 5.19, 2.354], [5.419, 0.021, 0.139], [10.662, 6.684, 10.29], [10.624, 0.851, 10.3], [0.202, 2.222, 7.729], [4.624, 10.418, 8.633], [10.251, 3.796, 3.227], [5.172, 6.385, 1.838], [6.289, 6.134, 8.876], [7.168, 0.799, 4.593], [0.141, 9.505, 10.598], [3.314, 10.485, 2.203], [7.118, 10.423, 6.896], [0.333, 1.976, 4.941], [2.826, 0.755, 4.672], [9.064, 8.644, 0.401]]}}, "run_times": ["melt and quench on the learned potential PET-MAD-S 1.6 (with VASP's single points, to correct its pressure), 6 runs (98 to 103 atoms): 5,939 to 7,360 s each on 4 vCPUs (AMD EPYC).", "r²SCAN+rVV10 relaxation in VASP, 6 runs (98 to 103 atoms): 276 to 641 s each on 16 vCPUs (AMD EPYC, Intel Xeon).", "r²SCAN response to a field in VASP, 4 runs (98 to 103 atoms): 962 to 1,649 s each on 16 vCPUs (AMD EPYC, Intel Xeon).", "r²SCAN+rVV10 force constants in VASP, 4 runs (98 to 103 atoms): 497 to 801 s each on 16 vCPUs (AMD EPYC).", "r²SCAN+rVV10 elastic constants in VASP, 5 runs (98 to 103 atoms): 677 to 1,510 s each on 16 vCPUs (AMD EPYC).", "HSE06 levels in VASP, 4 runs (98 to 103 atoms): 98 to 146 s each on 16 vCPUs (AMD EPYC, Intel Xeon).", "r²SCAN optical spectrum in VASP, 4 runs (98 to 103 atoms): 524 to 787 s each on 16 vCPUs (AMD EPYC, Intel Xeon).", "r²SCAN response to a field in VASP (again, by damped steps, as the Born charges had missed their sum rule), 2 runs (98 to 101 atoms): 1,489 to 1,840 s each on 16 vCPUs (AMD EPYC).", "r²SCAN+rVV10 elastic constants in VASP, with no result: 973 s on 16 vCPUs (AMD EPYC)."]}